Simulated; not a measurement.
{"formula": "Ca3Au2Sn", "space_group": "P4/mmm", "property": "Mössbauer parameters", "of": {"nucleus": "197Au"}, "method": {"name": "r²SCAN", "program": "dft", "known_error": "Those of linear gold(I) were 11 to 38% too small, and those of square-planar gold(III) up to 1.9 mm/s off, most of all where the measured one is near zero."}, "notes": ["Spin–orbit coupling is left out, which can move the gradients at and beside Au and Sn. In our tests it moved some heavy elements' by next to nothing, and Bi's in Bi₂Se₃ by over half.", "The line was fitted to shifts from −1.47 to +2.45 mm/s, so one outside that range may be further off."], "values": {"sites": {"Au": {"isomer_shift_mm_per_s": null, "quadrupole_splitting_mm_per_s": 0.85, "Vzz_1e21_V_per_m2": 7.99, "asymmetry": 0, "Vzz_axis": "along c"}}}, "structure": {"cell": {"a": 3.617, "c": 11.437}, "sites": [["Ca", "1a", 0, 0, 0], ["Ca", "2g", 0, 0, 0.3158], ["Au", "2h", 0.5, 0.5, 0.1592], ["Sn", "1d", 0.5, 0.5, 0.5]], "relaxed_in": "r²SCAN", "starting_structure": "a calculated one from the Alexandria database"}, "ground_state": {"method": "r²SCAN", "program": "dft", "energy_above_hull_meV_per_atom": 35, "magnetic_order": "none"}, "notes_on_the_results": {"notes": ["The parameters are for atoms at rest. Velocities are for the γ ray of 77.3 keV. The splitting has the sign of eQVzz, for the ground level's tabulated quadrupole moment Q of +547 mb (Stone, IAEA, INDC(NDS)-0833, 2021).", "At Au the isomer shift comes out as +6.56 mm/s.", "At Au, a coarser mesh of k-points changes the quadrupole splitting by 0.05 mm/s.", "By Löwdin's projections in the DFT code, Au's d orbitals hold 9.71 electrons, and dxy + dx²−y² − (dxz + dyz)/2 − dz² is −0.01, with z along the axis of Vzz. These counts move charge from anions to cations, so they compare only between sites with like neighbours, and to about 0.03 electron. A positive imbalance makes Vzz more positive, but uneven p orbitals, which aren't counted, often outweigh it.", "The isomer shift is against a source in Pt, from the density at the nucleus by a straight line that is fitted to the measured shifts of 12 sites. It misses those by nearly a fifth of their range, so the shift isn't given as a value."]}, "run_times": {"this_property": ["r²SCAN single point with electric field gradients (6 atoms, 2,560 k-points): 98 s on 4 vCPUs (Intel Xeon).", "r²SCAN single point with electric field gradients on a coarser k-mesh as a check (6 atoms, 1,296 k-points): 18 s on 4 vCPUs (Intel Xeon).", "r²SCAN single point (6 atoms, 588 k-points): 17 s on 4 vCPUs (AMD EPYC).", "Together these used 8.9 vCPU-minutes."]}}